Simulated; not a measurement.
{"formula": "Na2Ga2Te3", "space_group": "C2/m", "property": "orbital make-up of the electronic states", "method": {"name": "r²SCAN+rVV10, with Löwdin's projections of the states", "program": "our DFT code", "known_error": "In our tests on 61 crystals, our DFT code and VASP agreed within 0.05 eV on a centre and 1 point on a share nine times in ten, but another choice of orbitals often changes a share by 10 to 60% of itself, and typically moves a centre by 0.1 eV, or by 0.3 for an early metal's d and 0.7 for a metal's p."}, "notes": ["Our DFT code projects the states on free atoms' orbitals, made orthogonal by Löwdin's method, and our own script averages over energy, so counts and shares are approximate.", "A shell's centre is the mean energy of the middle 80% of its filled states, over all its element's atoms, and its marks are the means around their 10% and 90% points. Its count includes its share of the bonds, so a formally empty shell has one too.", "Energies are from the valence-band top, and states are counted down to −17 eV. A shell may have gaps between its marks, so its centre is a mean and needn't be a level. Weight in a distant band can pull a mark far out, and the centre too.", "The shares of the highest filled and the lowest empty state are means over any states that are degenerate with them. Those within 0.3 eV can differ, since a flatter band nearby can outweigh that state.", "The rest of the states lies in shells that aren't named, such as most elements' outer s, or in no orbital, as between the atoms. Most metals' empty p shells aren't projected on, so their neighbours' counts and shares take in part of that weight.", "These states are calculated without spin–orbit coupling, which would split Te 5p.", "The remaining notes are on the crystal's structure and ground state.", "The gap in r²SCAN+rVV10 is typically 20 to 30% too narrow, by our tests."], "values": {"filled_shells": {"Ga 4s": {"electrons_per_atom": 1.1, "centre_eV": -6.56, "lower_mark_eV": -11.3, "upper_mark_eV": -2.9}, "Ga 4p": {"electrons_per_atom": 1.9, "centre_eV": null, "lower_mark_eV": null, "upper_mark_eV": -1.1}, "Te 5s": {"electrons_per_atom": 1.7, "centre_eV": -10.85, "lower_mark_eV": -11.6, "upper_mark_eV": -7.5}, "Te 5p": {"electrons_per_atom": 4.6, "centre_eV": -2.14, "lower_mark_eV": -4.6, "upper_mark_eV": -0.8}}, "shares_within_0.3_eV_of_the_valence_band_top_percent": {"Te 5p": 70, "Ga 4p": 17, "Ga 4s": 8, "the rest": 5}, "shares_within_0.3_eV_of_the_conduction_band_bottom_percent": {"Ga 4s": 35, "Te 5p": 34, "Ga 4p": 6, "Te 5s": 6, "the rest": 19}, "shares_of_the_highest_filled_state_percent": {"Te 5p": 72, "Ga 4p": 13, "Ga 4s": 10, "the rest": 4}, "shares_of_the_lowest_empty_state_percent": {"Ga 4s": 36, "Te 5p": 31, "Te 5s": 5, "Ga 4p": 3, "the rest": 25}}, "structure": {"cell": {"a": 7.401, "b": 12.826, "c": 8.978, "beta": 105.96}, "sites": [["Na", "2a", 0, 0, 0], ["Na", "2d", 0, 0.5, 0.5], ["Na", "4g", 0, 0.3314, 0], ["Ga", "8j", 0.0464, 0.1664, 0.6395], ["Te", "4i", 0.2513, 0, 0.7585], ["Te", "8j", 0.2478, 0.1672, 0.2435]], "relaxed_in": "r²SCAN+rVV10", "starting_structure": "a calculated one, made by putting other elements into a structure from the Materials Project or the Crystallography Open Database and relaxing it with the learned potential PET-OMat"}, "ground_state": {"method": "r²SCAN+rVV10", "program": "our DFT code", "energy_above_hull_meV_per_atom": 0, "magnetic_order": "none"}, "notes_on_the_results": {"notes": ["Part of Ga 4p lies far down, among the s bands, which pull its lower mark down to −10.9 eV, and can pull its centre too, which comes out at −4.11 eV, so neither is given as a value."]}, "run_times": {"this_property": ["Our DFT code, r²SCAN+rVV10 single point with density of states (14 atoms, 48 k-points, 567-point k-mesh for the density of states): 58 s on 16 vCPUs (Intel Xeon)."]}}